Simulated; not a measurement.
{"formula": "LiCa4B3N6", "space_group": "Im-3m", "property": "shifts of the vibrations at Γ with pressure", "method": {"name": "harmonic modes at Γ, from force constants by perturbation theory in r²SCAN, in cells with 2% less and more volume, with the shape and atoms relaxed", "program": "The DFT code, with our own scripts for the modes and their slopes", "known_error": "In our tests on 14 insulators without moments, half of 62 measured slopes, all under 10 cm⁻¹ per GPa, were met within 0.4, and nine in ten within 1.1."}, "notes": ["A Grüneisen parameter is −d ln ν/d ln V, and a slope is that times the frequency over the bulk modulus, both at zero pressure and 0 K.", "In our tests, two codes' Grüneisen parameters differed by up to 0.15 for lines above 170 cm⁻¹, and mostly by up to 0.4 for those from 90 to 150, and none under 90 was compared. For a line near 90 cm⁻¹ that pressure softens fast, they were −5.9 and −4.4.", "Polar modes are taken at their transverse frequencies.", "The remaining notes are on the crystal's structure and ground state.", "The gap in r²SCAN is typically 20 to 30% too narrow, by our tests."], "values": {"highest_mode_slope_cm-1_per_GPa": 8.0, "highest_mode_gruneisen_parameter": 0.42, "least_gruneisen_parameter_of_modes_from_50_cm-1": -0.01, "modes": [{"frequency_cm-1": 141, "symmetry": "Eu", "allowed_in": "neither Raman nor infrared", "gruneisen_parameter": 2.3, "slope_cm-1_per_GPa": 3.5, "kinetic_energy_and_motion": "Ca 100%"}, {"frequency_cm-1": 145, "symmetry": "A2u", "allowed_in": "neither Raman nor infrared", "gruneisen_parameter": 3.6, "slope_cm-1_per_GPa": 5.7, "kinetic_energy_and_motion": "Ca 100%"}, {"frequency_cm-1": 182, "symmetry": "T1u", "allowed_in": "infrared", "gruneisen_parameter": 3.59, "slope_cm-1_per_GPa": 7.2, "kinetic_energy_and_motion": "Ca 67%, Li 16%"}, {"frequency_cm-1": 211, "symmetry": "T2u", "allowed_in": "neither Raman nor infrared", "gruneisen_parameter": -0.01, "slope_cm-1_per_GPa": 0.0, "kinetic_energy_and_motion": "Ca 75%"}, {"frequency_cm-1": 219, "symmetry": "T1g", "allowed_in": "neither Raman nor infrared", "gruneisen_parameter": 2.44, "slope_cm-1_per_GPa": 5.8, "kinetic_energy_and_motion": "N 100%; turns BN₂ groups"}, {"frequency_cm-1": 244, "symmetry": "T1u", "allowed_in": "infrared", "gruneisen_parameter": 1.81, "slope_cm-1_per_GPa": 4.8, "kinetic_energy_and_motion": "Ca 50%, N 35%"}, {"frequency_cm-1": 274, "symmetry": "T2u", "allowed_in": "neither Raman nor infrared", "gruneisen_parameter": 2.72, "slope_cm-1_per_GPa": 8.1, "kinetic_energy_and_motion": "N 58%, Ca 24%, B 18%; shifts BN₂ groups"}, {"frequency_cm-1": 281, "symmetry": "T1u", "allowed_in": "infrared", "gruneisen_parameter": 2.25, "slope_cm-1_per_GPa": 6.9, "kinetic_energy_and_motion": "N 61%, B 25%; shifts BN₂ groups"}, {"frequency_cm-1": 369, "symmetry": "T2g", "allowed_in": "Raman", "gruneisen_parameter": 1.39, "slope_cm-1_per_GPa": 5.6, "kinetic_energy_and_motion": "N 100%; turns BN₂ groups"}, {"frequency_cm-1": 381, "symmetry": "T1u", "allowed_in": "infrared", "gruneisen_parameter": 1.45, "slope_cm-1_per_GPa": 6.0, "kinetic_energy_and_motion": "Li 76%"}, {"frequency_cm-1": 596, "symmetry": "T1u", "allowed_in": "infrared", "gruneisen_parameter": 0.06, "slope_cm-1_per_GPa": 0.4, "kinetic_energy_and_motion": "B 73%, N 27%; bends BN₂ groups"}, {"frequency_cm-1": 609, "symmetry": "T2u", "allowed_in": "neither Raman nor infrared", "gruneisen_parameter": 0.08, "slope_cm-1_per_GPa": 0.5, "kinetic_energy_and_motion": "B 71%, N 28%; bends BN₂ groups"}, {"frequency_cm-1": 1081, "symmetry": "Eg", "allowed_in": "Raman", "gruneisen_parameter": 0.39, "slope_cm-1_per_GPa": 4.6, "kinetic_energy_and_motion": "N 100%; stretches B–N symmetrically"}, {"frequency_cm-1": 1096, "symmetry": "A1g", "allowed_in": "Raman", "gruneisen_parameter": 0.4, "slope_cm-1_per_GPa": 4.8, "kinetic_energy_and_motion": "N 100%; stretches B–N symmetrically"}, {"frequency_cm-1": 1762, "symmetry": "T1u", "allowed_in": "infrared", "gruneisen_parameter": 0.42, "slope_cm-1_per_GPa": 8.0, "kinetic_energy_and_motion": "B 71%, N 28%; stretches B–N antisymmetrically"}], "bulk_modulus_GPa": 92}, "structure": {"cell": {"a": 7.085}, "sites": [["Li", "2a", 0, 0, 0], ["Ca", "8c", 0.25, 0.25, 0.25], ["B", "6b", 0, 0.5, 0.5], ["N", "12e", 0.312, 0, 0]], "relaxed_in": "r²SCAN", "starting_structure": "a measured one from the Crystallography Open Database"}, "ground_state": {"method": "r²SCAN", "program": "dft", "energy_above_hull_meV_per_atom": 0, "magnetic_order": "none"}, "notes_on_the_results": {"notes": ["A separate calculation of its harmonic spectrum, by frozen waves, found no imaginary mode at its own wavevectors."]}, "run_times": {"this_property": ["r²SCAN relaxation in a fixed cell, 3 runs (14 atoms, 6×6×6 k-mesh): from 9 s (1 step) to 14 s (3 steps) on 4 vCPUs (AMD EPYC), summing to 35 s.", "r²SCAN DFPT Γ-point phonons with their ground state, 3 runs (14 atoms, 4×4×4 k-mesh): 13 to 17 s each on 16 vCPUs (Intel Xeon), summing to 44 s.", "Together these used 14 vCPU-minutes."]}}